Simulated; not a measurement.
{"formula": "PbY2NpO8", "space_group": "Cmmm", "property": "refractive index and optical absorption", "method": {"name": "r²SCAN by independent particles, moved to HSE06's gap, without excitons, local fields, phonons or spin–orbit coupling", "program": "dft", "known_error": "We have no test on magnets, and in our tests on 54 other crystals with direct gaps over 1.2 eV, it missed the refractive index measured below the gap by 3% on average."}, "notes": ["Spin–orbit coupling, which is left out, splits a partly filled f shell, and may change the gap and this spectrum markedly.", "The onsets share the error of HSE06's gap. We have no test on such magnets, and in our tests on four magnetic dioxides of actinides HSE06 missed the measured gap by 0.3 eV on average.", "The remaining notes are on the crystal's structure and ground state.", "A partly filled 5f shell has several states in r²SCAN, and a calculation can end in one that is up to 0.1 eV per atom above the lowest, with another gap and another ranking of the magnetic orders.", "The ground state's moments on neptunium are the spins alone, without the orbital moments that spin–orbit coupling brings. The real moments on neptunium, and their order, may be quite different, or they may vanish.", "r²SCAN puts the filled 5f levels of neptunium too high and the empty ones too low, so the real gap may be much wider than r²SCAN's, as it was by 1.5 to 2 eV in our tests of three dioxides.", "r²SCAN can choose the wrong magnetic order, or give one to a crystal that really has none."], "caution": "Some of these results are doubtful; see the notes after them.", "values": {"refractive_index_at_long_wavelengths": 2.08, "electronic_permittivity": 4.31, "refractive_index_at_589_nm": 2.14, "refractive_index_at_589_nm_by_polarisation": {"along a": 2.2, "along b": 2.0, "along c": 2.2}, "birefringence_at_long_wavelengths": 0.177, "birefringence_at_589_nm": 0.195, "abbe_number": 24, "onset_of_direct_absorption_at_1_per_μm_eV": 3.96, "onset_above_band_gap_eV": 0.99, "onset_of_direct_absorption_at_10_per_μm_eV": 4.55, "direct_absorption_at_589_nm_per_μm": 0, "efficiency_of_an_ideal_solar_cell_0.5_μm_thick_by_direct_absorption_percent": 0.2}, "structure": {"cell": {"a": 6.919, "b": 7.243, "c": 6.964}, "sites": [["Pb", "2a", 0, 0, 0], ["Y", "4l", 0, 0.5, 0.2489], ["Np", "2d", 0, 0, 0.5], ["O", "4g", 0.2954, 0, 0], ["O", "4h", 0.2921, 0, 0.5], ["O", "8n", 0, 0.187, 0.2679]], "relaxed_in": "r²SCAN", "starting_structure": "a calculated one from the Alexandria database"}, "ground_state": {"method": "r²SCAN", "program": "dft", "energy_above_hull_meV_per_atom": 52, "magnetic_order": "antiferromagnetic"}, "notes_on_the_results": {"notes": ["Every transition is moved up by 1.64 eV, which makes the least direct gap 2.99 eV, as in HSE06. The band gap in HSE06 is 2.97 eV, and without phonons nothing is absorbed between the two.", "The transition across r²SCAN's least direct gap is forbidden or nearly so: its Kane energy 2|p|²/m is under 0.01 eV. The first transition at that point whose mean Kane energy is 1 eV or more lies 2.63 eV higher.", "Direct absorption that is under 1 per μm, but can still matter in a thick piece, begins at the least direct gap of 2.99 eV.", "Some polarisation reaches 1 per μm at 3.88 eV, and at 4.15 eV all of them do, a spread of 0.27 eV. By axis, it is first reached at 3.88 eV along a, 3.94 eV along b and 4.15 eV along c. In between, the strongest absorption falls back to 1.3 per μm, at 3.95 eV.", "Up to 10 eV, the mean ε₂, smoothed by 0.1 eV, has peaks of 4.2 at 5.1 eV, 3.9 at 6.1 eV, 4.8 at 7.5 eV and 5.0 at 9.5 eV.", "Sunlight (AM1.5G) offers 2.0 mA/cm² above the band gap of 2.97 eV, of which a film 500 nm thick on a mirror, with no reflection at its front, absorbs 0.1. With only the radiative loss of a perfect absorber with that gap, a film's efficiency would be 0.2%. That is as uncertain as the absorption near the edge.", "The shift exceeds the gap that it corrects, so the strength of the absorption near the edge is uncertain. Where that absorption is strong, the index is uncertain too, even at long wavelengths. In a magnet one shift for all transitions is crude, and those within an ion's own shell, which colour many such crystals, are missing. With Pb and Np, spin–orbit coupling could lower the edge by anything from almost nothing to about 1.2 eV, and no value from this spectrum is corrected for that. If p, d or f levels of Pb and Np form a band edge, spin–orbit coupling mixes them, which can brighten a weak or forbidden transition, though not one that parity forbids, and can shrink the spread between polarisations. r²SCAN misplaces the f levels of Np, so the transitions from or to them are unreliable."]}, "run_times": {"this_property": ["HSE06 single point with band energies, 2 runs (24 atoms, 24 k-points, bands at 4 k-points, spin-polarised): 6.2 min each on 16 vCPUs (Intel Xeon).", "PBEsol+U single point, 2 runs (24 atoms, 12 k-points, spin-polarised): 32 to 34 s each on 4 vCPUs (Intel Xeon).", "PBEsol+U search for the lowest filling of the orbitals (24 atoms, 12 k-points, spin-polarised, light settings): 84 s on 4 vCPUs (Intel Xeon).", "r²SCAN single point with independent-particle optics, 2 runs (24 atoms, 108 k-points, spin-polarised): 51 s (1 k-point for the optics, 76 empty bands) and 19 min (118 empty bands, k·p interpolation between the k-points) on 16 vCPUs (Intel Xeon).", "Together these used 8.7 vCPU-hours."]}}